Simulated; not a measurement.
{"formula": "Cr3Ir", "space_group": "Pm-3n", "property": "relaxed structure and ground state", "method": {"name": "LAK", "program": "VASP 6.6.1", "in_general": "The crystal is relaxed with density functional theory in VASP, a plane-wave PAW code, using LAK, a meta-GGA functional, with spin. DFT starts from a learned potential's guess (PET-MAD or PET-OMat) where that lies near the starting structure, and from the starting structure too where the guess goes far. A few collinear magnetic orders are tried wherever a moment survives, and the relaxation keeps the starting symmetry unless such an order lowers it. All this is at 0 K, for perfectly ordered crystals, without zero-point energy, spin–orbit coupling, a Hubbard U or long-range dispersion forces. VASP gives the energies, forces and stresses, and our own optimiser moves the atoms and the cell, with the stress corrected for the finite cutoff."}, "values": {"volume_Å3_per_atom": 13.93, "density_g_per_cm3": 10.38, "formation_energy_eV_per_atom": -0.007, "band_gap_eV": 0.0, "magnetic_order": "antiferromagnetic", "net_spin_moment_μB_per_formula_unit": 0.0, "largest_atomic_spin_moment_μB": 2.47}, "structure": {"cell": {"a": 4.812}, "sites": [["Cr", "6c", 0.25, 0, 0.5], ["Ir", "2a", 0, 0, 0]], "relaxed_in": "LAK", "starting_structure": "a measured one from the Crystallography Open Database", "before_relaxation": {"space_group": "Pm-3n", "cell": {"a": 4.685}, "sites": [["Cr", "6c", 0.25, 0, 0.5], ["Ir", "2a", 0, 0, 0]]}}, "measured": ["Measured at an unlisted temperature: a = 4.685 Å (Flükiger et al., Journal of Physics and Chemistry of Solids 32, 459, 1971; COD 1524369). The relaxed volume is 8.3% larger."], "notes_on_the_results": {"notes": ["Relaxed Cr₃Ir: space group Pm-3n, 8 atoms in the primitive cell, 13.93 Å³ per atom, 10.38 g/cm³", "Neighbours: Cr has 10 Cr (2 at 2.41 and 8 at 2.95 Å) and 4 Ir at 2.69 Å. Ir has 12 Cr at 2.69 Å [icosahedron].", "Formation energy: −0.007 eV per atom, from antiferromagnetic bcc Cr (space group Im-3m) and fcc Ir (space group Fm-3m).", "Magnetism: antiferromagnetic, with no net moment. Spins are opposed in all of the Cr–Cr pairs at 2.41 Å and in half at 2.95 Å. The spins form alternating (111) layers, 1.4 Å apart. The moments within atomic spheres, whose radii are about 0.4 of each atom's shortest bond and so grow with it, are Cr ±2.47 μB.", "This is the lowest state found from 24 collinear starts. On one structure close to the final one, rougher runs with fewer k-points give the states these energies in meV per Cr, by the share of Cr–Cr pairs that are opposed: this order (all at 2.41 Å and half at 2.95 Å), −409; half at 2.41 Å and half at 2.95 Å, −344; 2/3 at 2.41 Å and 2/3 at 2.95 Å, −289; 1/3 at 2.41 Å and 1/3 at 2.95 Å, −216; parallel (1.0 μB on Cr), 0. With each relaxed and with the full k-points, this state lies 360 meV per Cr below parallel spins. The list leaves out further states, from −101 up.", "This order strains the crystal by up to 1.5% and shifts atoms by up to 0.01 Å, which is averaged out in the structure above.", "Band gap (LAK): none, so it is a metal. The density of states at the Fermi level, averaged over about 0.1 eV, is 1.07 per eV per atom."]}, "run_times": {"this_calculation": ["VASP, LAK single point, 23 runs: from 1.9 min (8 atoms, 256 k-points, light settings) to 52 min (8 atoms, 500 k-points, spin-polarised) on 4 vCPUs, summing to 4.9 h.", "VASP, LAK single point, 10 runs (spin-polarised): from 6.5 min (8 atoms, 500 k-points) to 15 min (16 atoms, 128 k-points, light settings) on 16 vCPUs, summing to 1.8 h.", "The learned potential PET-OMat, finite-difference Hessian to precondition DFT's relaxation, 7 runs: from 7 s to 10 s (both of those: 8 atoms) on 4 vCPUs, summing to 53 s.", "VASP, LAK relaxation, 6 runs (spin-polarised): from 4.7 min (8 atoms, 256 k-points, 4 steps) to 64 min (16 atoms, 5×5×5 k-mesh, 6 steps) on 16 vCPUs (AMD EPYC), summing to 3.3 h.", "VASP, LAK relaxation (16 atoms, 5×5×5 k-mesh, spin-polarised, 6 steps): 33 min on 32 vCPUs (AMD EPYC).", "VASP, LAK single point with band energies (8 atoms, 500 k-points, bands at 125 k-points, spin-polarised): 8.4 min on 16 vCPUs (AMD EPYC).", "Together these used 121 vCPU-hours."]}}